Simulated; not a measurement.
{"formula": "CdSe", "space_group": "P6_3mc", "property": "the volume at which its energy is least, and the bulk modulus", "method": {"name": "AFQMC on the volume, starting from the crystal as relaxed in r²SCAN+rVV10", "program": "Our DFT code; VASP 6.6.1", "by_quantity": ["bulk modulus: AFQMC, under hydrostatic pressure; in a supercell of 12 atoms, carried to the infinite crystal by the RPA", "volume: AFQMC; in a supercell of 12 atoms, carried to the infinite crystal by the RPA"], "in_general": "Auxiliary-field quantum Monte Carlo (AFQMC), without a constraint, in a supercell of up to 168 electrons, carried to the infinite crystal by Hartree–Fock and the random-phase approximation (RPA). It takes three volumes, without vibrations. For twelve simple crystals its volumes lay 0.9% above the measurements in Goldzak et al. (2022) on average, and r²SCAN's 1.2%. Its bulk moduli missed by 2% (at most 8%), and r²SCAN's by 3%. Our DFT code does the random walk, with harder atomic datasets than a ground state's, at their own cutoff. VASP gives Hartree–Fock and the RPA. Our own scripts choose the supercells, extrapolate in the basis and the k-mesh, and add the parts.", "caveats": ["Our DFT code calculated the energy by auxiliary-field quantum Monte Carlo (AFQMC) at 25.71, 28.42 and 31.40 Å³ per atom, in a supercell of 12 atoms at one k-point, with a basis made from PBEsol's orbitals. VASP carried it to the infinite crystal by the random-phase approximation (RPA) on Hartree–Fock orbitals. The cell's shape changes as it does under a slight pressure in r²SCAN+rVV10. At each volume, r²SCAN+rVV10 relaxed the atoms.", "The errors are judged from the walk's noise, and from our tests on other crystals against measurements and in larger supercells."]}, "notes": ["Our DFT code calculated the energy by auxiliary-field quantum Monte Carlo (AFQMC) at 25.71, 28.42 and 31.40 Å³ per atom, in a supercell of 12 atoms at one k-point, with a basis made from PBEsol's orbitals. VASP carried it to the infinite crystal by the random-phase approximation (RPA) on Hartree–Fock orbitals. The cell's shape changes as it does under a slight pressure in r²SCAN+rVV10. At each volume, r²SCAN+rVV10 relaxed the atoms.", "The errors are judged from the walk's noise, and from our tests on other crystals against measurements and in larger supercells. The curve's shape is r²SCAN+rVV10's: the volume takes only its slope from AFQMC, and the bulk modulus its curvature too."], "structure": {"cell": {"a": 4.317, "c": 7.041}, "sites": [["Cd", "2b", "1/3", "2/3", 0], ["Se", "2b", "1/3", "2/3", 0.3759]], "relaxed_in": "r²SCAN+rVV10", "starting_structure": "a measured one from the Crystallography Open Database"}, "values": {"volume_by_AFQMC_in_Å³_per_atom": 28.1, "correction_by_AFQMC_to_the_volume_in_%": -1.1, "bulk_modulus_by_AFQMC_in_GPa": 59}, "notes_on_the_results": {"notes": ["Volume by AFQMC: 28.10 ± 0.30 Å³ per atom, with the atoms at rest, which is 1.1% smaller than r²SCAN+rVV10's 28.42.", "Bulk modulus by AFQMC: 59 ± 5 GPa, at that volume. On the same path r²SCAN+rVV10 gives 54 GPa, at its own volume.", "From the smallest volume to the largest, AFQMC's energy changes by 13 meV per atom, and r²SCAN+rVV10's by −8. Of AFQMC's, Hartree–Fock gives −196, the RPA's correlation 212 and the walk −3.", "Found in the same way, and set against r²SCAN+rVV10's, the volume with Hartree–Fock alone is far over 5% larger, and with the RPA on Hartree–Fock orbitals it is about 1% smaller."], "on_the_method": {"uncertainty_of_the_calculation": {"bulk modulus": "5.0 GPa", "volume": "0.3 Å³ per atom"}}}, "run_times": {"this_calculation": ["Our DFT code, PBEsol ground state (4 atoms, 32 k-points): 2 s on 4 vCPUs (Intel Xeon).", "Our DFT code, r²SCAN+rVV10 relaxation in a fixed cell, 5 runs (4 atoms, 486 k-points): from 29 s to 93 s (both of those: 2 steps) on 4 vCPUs (Intel Xeon), summing to 5.1 min.", "Our DFT code, free-projection AFQMC energy with its PBEsol orbitals, 3 runs (12 atoms, 1 k-point, 108 correlated electrons, 351 orbitals): from 37 min (statistical error of 0.7 meV per atom) to 80 min (statistical error of 0.9 meV per atom) on 32 vCPUs (Intel Xeon), summing to 2.6 h."]}}